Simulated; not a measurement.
{"formula": "Ba3Be2[B4O9(OH)](BO3)", "space_group": "Cm", "property": "effective masses", "method": {"name": "r²SCAN without spin–orbit coupling or phonons, as the bare bands' conductivity masses, averaged over each edge's carriers at 300 K", "program": "The DFT code and BoltzTraP2 26.3.1", "known_error": "We have no test on bands as narrow as its holes', whose masses depend strongly on the functional, and whose real carriers often hop as small polarons, while in our tests the electrons' masses of 12 semiconductors were 8% off HSE06's."}, "notes": ["A carrier's mass is the harmonic mean over directions.", "The distance to the next band is the least at one k-point, among the states within 0.1 eV of the edge.", "The remaining notes are on the crystal's structure and ground state.", "The gap in r²SCAN is typically 20 to 30% too narrow, by our tests."], "structure": {"cell": {"a": 8.767, "b": 10.639, "c": 6.719, "beta": 110.26}, "sites": [["Ba", "2a", 0, 0, 0], ["Ba", "4b", 0.2109, 0.2167, 0.57], ["Be", "4b", 0.4317, 0.142, 0.151], ["H", "2a", 0.6039, 0, 0.2004], ["B", "2a", 0.4507, 0, 0.4882], ["B", "2a", 0.577, 0, 0.8907], ["B", "2a", 0.9708, 0, 0.5381], ["B", "4b", 0.1669, 0.275, 0.0218], ["O", "2a", 0.0633, 0, 0.4069], ["O", "2a", 0.4419, 0, 0.6953], ["O", "2a", 0.5058, 0, 0.0755], ["O", "4b", 0.0667, 0.2626, 0.1353], ["O", "4b", 0.1794, 0.3878, 0.9198], ["O", "4b", 0.2565, 0.1749, 0.9973], ["O", "4b", 0.4336, 0.3875, 0.6135], ["O", "4b", 0.4498, 0.1127, 0.3928]], "relaxed_in": "r²SCAN", "starting_structure": "a calculated one from the Materials Project"}, "values": {"electron_mass_mₑ": 0.7, "electron_masses_by_direction_mₑ": {"at 6° from c": 0.66, "along b": 0.7, "at 6° from the normal to the bc plane": 0.74}, "electron_density_of_states_mass_mₑ": 0.68, "effective_density_of_conduction_states_at_300_K_per_cm3": 1.4e+19, "conduction_bottom_at": "Γ", "distance_to_the_next_conduction_band_eV": 1.15, "hole_mass_mₑ": 3.6, "hole_masses_by_direction_mₑ": {"along b": 2.6, "at 3° from [10−1]": 3.4, "at 13° from [101]": 6.4}, "hole_density_of_states_mass_mₑ": 3.3, "effective_density_of_valence_states_at_300_K_per_cm3": 1.5e+20, "valence_top_at": "Γ", "distance_to_the_next_valence_band_eV": 0.62}, "ground_state": {"method": "r²SCAN", "program": "dft", "energy_above_hull_meV_per_atom": 36, "magnetic_order": "none"}, "run_times": {"this_property": ["r²SCAN single point with band energies, 5 runs (24 atoms, 36 k-points): from 25 s (bands at 63 k-points) to 48 s (bands at 320 k-points) on 16 vCPUs (Intel Xeon), summing to 2.8 min.", "BoltzTraP2, band interpolation and Boltzmann transport (24 atoms, 2 bands, 337 irreducible k-points): 3 s on 4 vCPUs (AMD EPYC).", "Together these used 44 vCPU-minutes."]}}